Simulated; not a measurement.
{"formula": "Ag2SnAsTe4", "space_group": "P2/m", "property": "Mössbauer parameters", "of": {"nucleus": "119Sn"}, "method": {"name": "r²SCAN+rVV10", "program": "dft", "known_error": "In our tests its isomer shifts missed 27 measured ones by 0.12 mm/s on average, and its splittings were typically a quarter off, and too large for tin(II)."}, "notes": ["The parameters are for atoms at rest. Velocities are for the γ ray of 23.87 keV. The splitting has the sign of eQVzz, for the excited level's tabulated quadrupole moment Q of −132 mb (Stone, IAEA, INDC(NDS)-0833, 2021).", "The isomer shift is against CaSnO₃ or SnO₂, from the density at the nucleus by a straight line that is fitted to the measured shifts of 27 sites. How well it ranks similar crystals hasn't been tested.", "Spin–orbit coupling is left out, which can move the gradients at and beside Sn and Te. In our tests it moved some heavy elements' by next to nothing, and Bi's in Bi₂Se₃ by over half.", "Where the asymmetry is near 1, the signs and Vzz's axis say little."], "values": {"sites": {"Sn": {"isomer_shift_mm_per_s": 2.71, "quadrupole_splitting_mm_per_s": -0.07, "Vzz_1e21_V_per_m2": 0.72, "asymmetry": 0.87, "Vzz_axis": "at 48° to its shortest bond (to Te)"}}}, "structure": {"cell": {"a": 7.277, "b": 4.196, "c": 7.273, "beta": 109.43}, "sites": [["Ag", "1a", 0, 0, 0], ["Ag", "1e", 0.5, 0.5, 0], ["Sn", "1f", 0, 0.5, 0.5], ["As", "1g", 0.5, 0, 0.5], ["Te", "2m", 0.2597, 0, 0.7573], ["Te", "2n", 0.2579, 0.5, 0.2496]], "relaxed_in": "r²SCAN+rVV10", "starting_structure": "a calculated one from the Alexandria database"}, "ground_state": {"method": "r²SCAN+rVV10", "program": "dft", "energy_above_hull_meV_per_atom": 21, "magnetic_order": "none"}, "notes_on_the_results": {"notes": ["At Sn, a coarser mesh of k-points changes the quadrupole splitting by 0.01 mm/s.", "By Löwdin's projections, Sn's valence shell holds 1.67 s and 2.15 p electrons, of which the p orbital along the axis of Vzz holds 0.71 electrons, and the two across it 0.72 each on average. These counts move charge from anions to cations, so they compare only between sites with like neighbours, and to about 0.03 electron. In our tests an imbalance of under 0.2 electron followed the gradient poorly. In a few test crystals an s electron was worth about +3.6 mm/s of shift, and a p electron −0.4."]}, "run_times": {"this_property": ["r²SCAN+rVV10 single point with electric field gradients, 2 runs (8 atoms): 22 s (960 k-points) and 40 s (1,936 k-points) on 16 vCPUs (AMD EPYC).", "r²SCAN+rVV10 single point (8 atoms, 420 k-points): 17 s on 16 vCPUs (AMD EPYC).", "Together these used 21 vCPU-minutes."]}}